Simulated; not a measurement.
{"formula": "KPaTiO5", "space_group": "C2/c", "property": "electric field gradients and quadrupole couplings", "method": {"name": "r²SCAN", "program": "dft", "known_error": "In our tests on 74 crystals, 83 quadrupole couplings of various elements lay typically 10% from the measured ones, and within 25% four times in five, though small ones can be far off."}, "notes": ["The gradients are for atoms at rest. Vzz is the tensor's principal value of largest size. A coupling is the size of eQVzz/h, for the isotope's tabulated quadrupole moment Q (Stone, IAEA, INDC(NDS)-0833, 2021). A site's number counts its element's sites in the structure's order. The gradients are calculated with harder PAW data than usual, which can change the gradients at elements other than Pa by about a tenth.", "Spin–orbit coupling is left out, which can move the gradients at and beside Pa. In our tests it moved some heavy elements' by next to nothing, and Bi's in Bi₂Se₃ by over half.", "The remaining notes are on the crystal's structure and ground state.", "Few compounds of Pa have been made, so a missing competing phase is likelier than usual.", "Where empty 5f levels set the gap, that in r²SCAN can be far narrower than a hybrid functional's, and we haven't tested it against measurement.", "With spin–orbit coupling a gap in r²SCAN is usually too narrow, so it needn't be nearer the real one than the gap without."], "values": {"sites": {"K": {"Vzz_1e21_V_per_m2": 2.83, "asymmetry": 0.67, "isotope": "39K", "quadrupole_coupling_size_MHz": 4.13, "highest_NQR_line_MHz": 2.21}, "Pa": {"Vzz_1e21_V_per_m2": 21.3, "asymmetry": 0.63, "Vzz_axis": "at 76° to its shortest bond (to O)"}, "Ti": {"Vzz_1e21_V_per_m2": -1.68, "asymmetry": 0.55, "isotope": "49Ti", "quadrupole_coupling_size_MHz": 10.0, "highest_NQR_line_MHz": 2.08}, "O1": {"Vzz_1e21_V_per_m2": 0.67, "asymmetry": 0.03, "isotope": "17O", "quadrupole_coupling_size_MHz": 0.413, "highest_NQR_line_MHz": 0.124}, "O2": {"Vzz_1e21_V_per_m2": 0.86, "asymmetry": 0.2, "isotope": "17O", "quadrupole_coupling_size_MHz": 0.53, "highest_NQR_line_MHz": 0.158}, "O3": {"Vzz_1e21_V_per_m2": 1.06, "asymmetry": 0.21, "isotope": "17O", "quadrupole_coupling_size_MHz": 0.654, "highest_NQR_line_MHz": 0.194}}}, "structure": {"cell": {"a": 7.477, "b": 9.842, "c": 8.045, "beta": 114.89}, "sites": [["K", "4e", 0, 0.3328, 0.25], ["Pa", "4a", 0, 0, 0], ["Ti", "4e", 0, 0.6857, 0.25], ["O", "4e", 0, 0.0677, 0.25], ["O", "8f", 0.0896, 0.2053, 0.6164], ["O", "8f", 0.193, 0.4275, 0.899]], "relaxed_in": "r²SCAN", "starting_structure": "a calculated one from the Alexandria database"}, "ground_state": {"method": "r²SCAN", "program": "dft", "energy_above_hull_meV_per_atom": 34, "magnetic_order": "none"}, "run_times": {"this_property": ["r²SCAN single point with electric field gradients (16 atoms, 180 k-points, 800 eV cutoff): 23 s on 16 vCPUs (AMD EPYC)."]}}